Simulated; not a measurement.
{"material": "amorphous Ti₀.₉Al₀.₁O₁.₆₇N₀.₁₉ on GaN", "family": "amorphous insulators on GaN and silicon carbide", "design": {"channel": "GaN", "host": "Ti", "guest": "Al", "share": 0.1, "nitrogen": 0.1}, "what": "one periodic stack of amorphous Ti₀.₉Al₀.₁O₁.₆₇N₀.₁₉ and GaN(0001), with two interfaces", "formula": "Al4Ga120Ti36H18N128O75", "method": "Quenched from the melt with the learned potential PET-MAD, and partly relaxed in r²SCAN with the channel's inner planes held. The barriers use this stack's line-up, HSE06 edges for the channel, and dielectric-dependent PBE0 edges for the vibrating glass. The channel is two mirrored halves, whose backs are capped with hydrogen and face each other across a gap.", "check_against_measurements": {"summary": "Barriers for holes were compared with 18 photoemission values from three groups, mostly of simple oxides on GaN. A change of insulator within one group's values was 0.63 eV off, against 1.03 eV for predicting no change, but among the metal oxides alone it was hardly better than predicting no change. Barriers for electrons failed the same check (1.6 eV off, no better than no change), and oxynitrides, the interface's own dipole and the other properties are unchecked.", "properties": {"barrier for holes": {"bar": "missed, with an error in a change of 0.63 eV, where 0.5 was allowed and predicting no change gives 1.03", "least_change_taken_as_resolved": "0.65 eV"}}, "failed": {"barrier for electrons": "an error in a change of 1.63 eV, against a bar of 0.50 and 1.60 for predicting no change"}}, "known_limit": "Against 12 measured cases on GaN and SiC, ten of this method's conduction edges were within about 0.8 eV, as often high as low. MgO's was about 3 eV too low, and that of an oxide of Al and Ti 1.5 eV too high. So a change in the barrier for electrons between insulators was no better than predicting none.", "caveats": ["By our own rule, a cell is partly crystallised if its cations' strongest Bragg peak is over half a perfect crystal's. Glassy ones have 0.15 to 0.4 of it, and some lie between.", "The hybrid's gaps of these glasses can miss those of real films by about 2 eV either way. Silica's is 9.9 eV against a measured 8.9 (Afanas'ev and Stesmans, 2000), and MgO's barriers on GaN are 2.3 eV for holes and 0.1 for electrons, against a measured 1.2 and 2.8 (Supardan and colleagues, 2019)."], "why_null": "On GaN, this method put the conduction edge about 3 eV too low for MgO, and 1.5 eV too high for an oxide of Al and Ti, so it gives no barrier for electrons for insulators like those.", "against_photoemission": "This very pair wasn't compared. In the check's TiO₂ on GaN, the insulator's conduction edge over the channel's valence edge is 0.53 eV above one group's measured value, and the barrier for holes is 0.34 eV above one group's measured value. Nitrogen moves the valence edge, and this design may miss by another amount.", "quench_ps": 13.8, "partly_crystallised": false, "strongest_bragg_peak_of_the_cations": 0.328, "barriers_ev": {"electrons": null, "holes": 0.563}, "r2scan_gap_at_one_k_point_ev": 2.241, "largest_force_left_ev_angstrom": 0.108, "structure_from_learned_potential": {"lattice_angstrom": [[9.567, 5.524, 0.0], [-9.567, 5.524, 0.0], [0.0, 0.0, 46.063]], "sites_fractional": [["Ga", 0.9921, 0.4967, 0.6114], ["Ga", 0.1592, 0.8338, 0.6079], ["Ga", 0.9959, 0.9986, 0.6071], ["Ga", 0.1637, 0.3306, 0.6108], ["Ga", 0.3265, 0.6644, 0.6095], ["Ga", 0.3278, 0.1656, 0.6074], ["Ga", 0.4958, 0.4991, 0.612], ["Ga", 0.6614, 0.8336, 0.6076], ["Ga", 0.4892, 0.9939, 0.6093], ["Ga", 0.6636, 0.3328, 0.6093], ["Ga", 0.8238, 0.6677, 0.6112], ["Ga", 0.8232, 0.1616, 0.6068], ["N", 0.1585, 0.6634, 0.5965], ["N", 0.3273, 1.0, 0.5939], ["N", 0.1628, 0.1673, 0.5945], ["N", 0.3285, 0.4971, 0.5962], ["N", 0.4934, 0.8301, 0.5947], ["N", 0.4977, 0.335, 0.5958], ["N", 0.6578, 0.6638, 0.5953], ["N", 0.8288, 0.9977, 0.5939], ["N", 0.6554, 0.1647, 0.5946], ["N", 0.8287, 0.5021, 0.5965], ["N", 0.9889, 0.8289, 0.5947], ["N", 0.9959, 0.3309, 0.5968], ["Ga", 0.1656, 0.666, 0.5534], ["Ga", 0.3331, 0.0002, 0.5523], ["Ga", 0.1665, 0.1674, 0.5524], ["Ga", 0.3334, 0.4995, 0.5536], ["Ga", 0.499, 0.8329, 0.5527], ["Ga", 0.5002, 0.3343, 0.5532], ["Ga", 0.6654, 0.6657, 0.5532], ["Ga", 0.8327, 0.9993, 0.552], ["Ga", 0.6642, 0.1663, 0.5525], ["Ga", 0.833, 0.5009, 0.5536], ["Ga", 0.998, 0.8322, 0.5527], ["Ga", 0.0004, 0.3336, 0.5535], ["N", 0.0, 0.5, 0.5388], ["N", 0.1667, 0.8333, 0.5388], ["N", 0.0, 0.0, 0.5388], ["N", 0.1667, 0.3333, 0.5388], ["N", 0.3333, 0.6667, 0.5388], ["N", 0.3333, 0.1667, 0.5388], ["N", 0.5, 0.5, 0.5388], ["N", 0.6667, 0.8333, 0.5388], ["N", 0.5, 0.0, 0.5388], ["N", 0.6667, 0.3333, 0.5388], ["N", 0.8333, 0.6667, 0.5388], ["N", 0.8333, 0.1667, 0.5388], ["Ga", 0.0, 0.5, 0.4963], ["Ga", 0.1667, 0.8333, 0.4963], ["Ga", 0.0, 0.0, 0.4963], ["Ga", 0.1667, 0.3333, 0.4963], ["Ga", 0.3333, 0.6667, 0.4963], ["Ga", 0.3333, 0.1667, 0.4963], ["Ga", 0.5, 0.5, 0.4963], ["Ga", 0.6667, 0.8333, 0.4963], ["Ga", 0.5, 0.0, 0.4963], ["Ga", 0.6667, 0.3333, 0.4963], ["Ga", 0.8333, 0.6667, 0.4963], ["Ga", 0.8333, 0.1667, 0.4963], ["N", 0.1667, 0.6667, 0.4824], ["N", 0.3333, 1.0, 0.4824], ["N", 0.1667, 0.1667, 0.4824], ["N", 0.3333, 0.5, 0.4824], ["N", 0.5, 0.8333, 0.4824], ["N", 0.5, 0.3333, 0.4824], ["N", 0.6667, 0.6667, 0.4824], ["N", 0.8333, 1.0, 0.4824], ["N", 0.6667, 0.1667, 0.4824], ["N", 0.8333, 0.5, 0.4824], ["N", 0.0, 0.8333, 0.4824], ["N", 1.0, 0.3333, 0.4824], ["Ga", 0.1667, 0.6667, 0.44], ["Ga", 0.3333, 1.0, 0.44], ["Ga", 0.1667, 0.1667, 0.44], ["Ga", 0.3333, 0.5, 0.44], ["Ga", 0.5, 0.8333, 0.44], ["Ga", 0.5, 0.3333, 0.44], ["Ga", 0.6667, 0.6667, 0.44], ["Ga", 0.8333, 1.0, 0.44], ["Ga", 0.6667, 0.1667, 0.44], ["Ga", 0.8333, 0.5, 0.44], ["Ga", 0.0, 0.8333, 0.44], ["Ga", 1.0, 0.3333, 0.44], ["N", 0.0, 0.5, 0.4261], ["N", 0.1667, 0.8333, 0.4261], ["N", 0.0, 0.0, 0.4261], ["N", 0.1667, 0.3333, 0.4261], ["N", 0.3333, 0.6667, 0.4261], ["N", 0.3333, 0.1667, 0.4261], ["N", 0.5, 0.5, 0.4261], ["N", 0.6667, 0.8333, 0.4261], ["N", 0.5, 0.0, 0.4261], ["N", 0.6667, 0.3333, 0.4261], ["N", 0.8333, 0.6667, 0.4261], ["N", 0.8333, 0.1667, 0.4261], ["Ga", 0.0, 0.5, 0.3836], ["Ga", 0.1667, 0.8333, 0.3836], ["Ga", 0.0, 0.0, 0.3836], ["Ga", 0.1667, 0.3333, 0.3836], ["Ga", 0.3333, 0.6667, 0.3836], ["Ga", 0.3333, 0.1667, 0.3836], ["Ga", 0.5, 0.5, 0.3836], ["Ga", 0.6667, 0.8333, 0.3836], ["Ga", 0.5, 0.0, 0.3836], ["Ga", 0.6667, 0.3333, 0.3836], ["Ga", 0.8333, 0.6667, 0.3836], ["Ga", 0.8333, 0.1667, 0.3836], ["N", 0.1667, 0.6667, 0.3697], ["N", 0.3333, 1.0, 0.3697], ["N", 0.1667, 0.1667, 0.3697], ["N", 0.3333, 0.5, 0.3697], ["N", 0.5, 0.8333, 0.3697], ["N", 0.5, 0.3333, 0.3697], ["N", 0.6667, 0.6667, 0.3697], ["N", 0.8333, 1.0, 0.3697], ["N", 0.6667, 0.1667, 0.3697], ["N", 0.8333, 0.5, 0.3697], ["N", 0.0, 0.8333, 0.3697], ["N", 1.0, 0.3333, 0.3697], ["H", 0.3333, 1.0, 0.3475], ["H", 0.1667, 0.1667, 0.3475], ["H", 0.3333, 0.5, 0.3475], ["H", 0.5, 0.8333, 0.3475], ["H", 0.6667, 0.6667, 0.3475], ["H", 0.6667, 0.1667, 0.3475], ["H", 0.8333, 0.5, 0.3475], ["H", 0.0, 0.8333, 0.3475], ["H", 1.0, 0.3333, 0.3475], ["Ga", 0.0043, 0.5053, 0.001], ["Ga", 0.1676, 0.8378, 0.0], ["Ga", 0.0008, 0.0027, 0.0017], ["Ga", 0.1666, 0.3333, 0.9994], ["Ga", 0.3377, 0.6758, 0.0], ["Ga", 0.3356, 0.1738, 0.9974], ["Ga", 0.505, 0.5043, 1.0], ["Ga", 0.6687, 0.8369, 0.9998], ["Ga", 0.5068, 0.0056, 0.0], ["Ga", 0.6714, 0.34, 0.0007], ["Ga", 0.8365, 0.6721, 0.0008], ["Ga", 0.8375, 0.1733, 0.0], ["N", 0.171, 0.6732, 0.014], ["N", 0.3378, 0.0066, 0.012], ["N", 0.1693, 0.1694, 0.0139], ["N", 0.3352, 0.5041, 0.0119], ["N", 0.5046, 0.8388, 0.0147], ["N", 0.5024, 0.3364, 0.0137], ["N", 0.6693, 0.6716, 0.0143], ["N", 0.8334, 0.0044, 0.0136], ["N", 0.6707, 0.1734, 0.0142], ["N", 0.8364, 0.5054, 0.0145], ["N", 0.0017, 0.8366, 0.0153], ["N", 0.0041, 0.3376, 0.0145], ["Ga", 0.1673, 0.6678, 0.0563], ["Ga", 0.3342, 0.0014, 0.0554], ["Ga", 0.1677, 0.1672, 0.0561], ["Ga", 0.3335, 0.5005, 0.0556], ["Ga", 0.501, 0.8342, 0.0565], ["Ga", 0.5001, 0.3332, 0.056], ["Ga", 0.6672, 0.6674, 0.0564], ["Ga", 0.8329, 0.0004, 0.0562], ["Ga", 0.6674, 0.1676, 0.0563], ["Ga", 0.8336, 0.5006, 0.0566], ["Ga", 0.0002, 0.8334, 0.0568], ["Ga", 0.0005, 0.3336, 0.0564], ["N", 0.0, 0.5, 0.0703], ["N", 0.1667, 0.8333, 0.0703], ["N", 0.0, 0.0, 0.0703], ["N", 0.1667, 0.3333, 0.0703], ["N", 0.3333, 0.6667, 0.0703], ["N", 0.3333, 0.1667, 0.0703], ["N", 0.5, 0.5, 0.0703], ["N", 0.6667, 0.8333, 0.0703], ["N", 0.5, 0.0, 0.0703], ["N", 0.6667, 0.3333, 0.0703], ["N", 0.8333, 0.6667, 0.0703], ["N", 0.8333, 0.1667, 0.0703], ["Ga", 0.0, 0.5, 0.1128], ["Ga", 0.1667, 0.8333, 0.1128], ["Ga", 0.0, 0.0, 0.1128], ["Ga", 0.1667, 0.3333, 0.1128], ["Ga", 0.3333, 0.6667, 0.1128], ["Ga", 0.3333, 0.1667, 0.1128], ["Ga", 0.5, 0.5, 0.1128], ["Ga", 0.6667, 0.8333, 0.1128], ["Ga", 0.5, 0.0, 0.1128], ["Ga", 0.6667, 0.3333, 0.1128], ["Ga", 0.8333, 0.6667, 0.1128], ["Ga", 0.8333, 0.1667, 0.1128], ["N", 0.1667, 0.6667, 0.1267], ["N", 0.3333, 1.0, 0.1267], ["N", 0.1667, 0.1667, 0.1267], ["N", 0.3333, 0.5, 0.1267], ["N", 0.5, 0.8333, 0.1267], ["N", 0.5, 0.3333, 0.1267], ["N", 0.6667, 0.6667, 0.1267], ["N", 0.8333, 1.0, 0.1267], ["N", 0.6667, 0.1667, 0.1267], ["N", 0.8333, 0.5, 0.1267], ["N", 0.0, 0.8333, 0.1267], ["N", 1.0, 0.3333, 0.1267], ["Ga", 0.1667, 0.6667, 0.1691], ["Ga", 0.3333, 1.0, 0.1691], ["Ga", 0.1667, 0.1667, 0.1691], ["Ga", 0.3333, 0.5, 0.1691], ["Ga", 0.5, 0.8333, 0.1691], ["Ga", 0.5, 0.3333, 0.1691], ["Ga", 0.6667, 0.6667, 0.1691], ["Ga", 0.8333, 1.0, 0.1691], ["Ga", 0.6667, 0.1667, 0.1691], ["Ga", 0.8333, 0.5, 0.1691], ["Ga", 0.0, 0.8333, 0.1691], ["Ga", 1.0, 0.3333, 0.1691], ["N", 0.0, 0.5, 0.183], ["N", 0.1667, 0.8333, 0.183], ["N", 0.0, 0.0, 0.183], ["N", 0.1667, 0.3333, 0.183], ["N", 0.3333, 0.6667, 0.183], ["N", 0.3333, 0.1667, 0.183], ["N", 0.5, 0.5, 0.183], ["N", 0.6667, 0.8333, 0.183], ["N", 0.5, 0.0, 0.183], ["N", 0.6667, 0.3333, 0.183], ["N", 0.8333, 0.6667, 0.183], ["N", 0.8333, 0.1667, 0.183], ["Ga", 0.0, 0.5, 0.2255], ["Ga", 0.1667, 0.8333, 0.2255], ["Ga", 0.0, 0.0, 0.2255], ["Ga", 0.1667, 0.3333, 0.2255], ["Ga", 0.3333, 0.6667, 0.2255], ["Ga", 0.3333, 0.1667, 0.2255], ["Ga", 0.5, 0.5, 0.2255], ["Ga", 0.6667, 0.8333, 0.2255], ["Ga", 0.5, 0.0, 0.2255], ["Ga", 0.6667, 0.3333, 0.2255], ["Ga", 0.8333, 0.6667, 0.2255], ["Ga", 0.8333, 0.1667, 0.2255], ["N", 0.1667, 0.6667, 0.2394], ["N", 0.3333, 1.0, 0.2394], ["N", 0.1667, 0.1667, 0.2394], ["N", 0.3333, 0.5, 0.2394], ["N", 0.5, 0.8333, 0.2394], ["N", 0.5, 0.3333, 0.2394], ["N", 0.6667, 0.6667, 0.2394], ["N", 0.8333, 1.0, 0.2394], ["N", 0.6667, 0.1667, 0.2394], ["N", 0.8333, 0.5, 0.2394], ["N", 0.0, 0.8333, 0.2394], ["N", 1.0, 0.3333, 0.2394], ["H", 0.3333, 1.0, 0.2616], ["H", 0.1667, 0.1667, 0.2616], ["H", 0.3333, 0.5, 0.2616], ["H", 0.5, 0.8333, 0.2616], ["H", 0.6667, 0.6667, 0.2616], ["H", 0.6667, 0.1667, 0.2616], ["H", 0.8333, 0.5, 0.2616], ["H", 0.0, 0.8333, 0.2616], ["H", 1.0, 0.3333, 0.2616], ["O", 0.6518, 0.8141, 0.9591], ["Ti", 0.006, 0.3602, 0.7915], ["O", 0.7775, 0.4703, 0.7043], ["Ti", 0.1937, 0.776, 0.7292], ["O", 0.3233, 0.3401, 0.8171], ["O", 0.9709, 0.4027, 0.7105], ["N", 0.6352, 0.0953, 0.8019], ["O", 0.6531, 0.8385, 0.6482], ["O", 0.8413, 0.1952, 0.96], ["O", 0.8231, 0.5796, 0.8582], ["Ti", 0.4834, 0.4033, 0.7981], ["O", 0.1394, 0.8514, 0.961], ["N", 0.8563, 0.2684, 0.7617], ["O", 0.5845, 0.0666, 0.8552], ["O", 0.3545, 0.0537, 0.8627], ["O", 0.9482, 0.4603, 0.6504], ["Ti", 0.7396, 0.0654, 0.8363], ["O", 0.3304, 0.1747, 0.648], ["O", 0.2821, 0.1784, 0.7535], ["O", 0.482, 0.6831, 0.6882], ["O", 0.2784, 0.7354, 0.7575], ["Ti", 0.8545, 0.5834, 0.8203], ["Ti", 0.8671, 0.5114, 0.9395], ["O", 0.5521, 0.0171, 0.9607], ["Ti", 0.6957, 0.3056, 0.7907], ["O", 0.6852, 0.882, 0.8353], ["Ti", 0.4964, 0.8486, 0.9378], ["Al", 0.3491, 0.5182, 0.9047], ["Ti", 0.52, 0.3605, 0.9332], ["Ti", 0.0468, 0.3857, 0.9354], ["O", 0.5662, 0.9426, 0.6927], ["N", 0.285, 0.827, 0.6944], ["Ti", 0.8914, 0.7122, 0.886], ["O", 0.3103, 0.4871, 0.8673], ["Al", 0.5592, 0.0853, 0.708], ["O", 0.8805, 0.1227, 0.8039], ["Ti", 0.4912, 0.3, 0.6685], ["O", 0.1346, 0.1445, 0.8578], ["O", 0.4978, 0.3607, 0.7059], ["O", 0.1406, 0.3073, 0.9593], ["O", 0.0807, 0.2587, 0.9062], ["O", 0.7372, 0.1956, 0.698], ["Ti", 0.9072, 0.4767, 0.7414], ["Ti", 0.9254, 0.22, 0.7221], ["O", 0.0442, 0.5255, 0.7747], ["O", 0.879, 0.1611, 0.8625], ["O", 0.6558, 0.0544, 0.9101], ["O", 0.5343, 0.2049, 0.9151], ["Al", 0.4174, 0.8004, 0.6729], ["N", 0.4938, 0.4886, 0.6547], ["O", 0.4717, 0.4407, 0.7593], ["O", 0.9429, 0.9046, 0.7442], ["O", 0.0063, 0.0375, 0.6463], ["O", 0.5437, 0.5145, 0.9605], ["Ti", 0.2832, 0.9634, 0.6701], ["Ti", 0.6594, 0.6776, 0.9352], ["O", 0.4178, 0.9283, 0.646], ["Ti", 0.3692, 0.0721, 0.7661], ["O", 0.8548, 0.3933, 0.8135], ["O", 0.0985, 0.3714, 0.8303], ["O", 0.2022, 0.5192, 0.9199], ["Ti", 0.0114, 0.8643, 0.9412], ["Ti", 0.2639, 0.3462, 0.7437], ["O", 0.203, 0.9315, 0.7474], ["O", 0.3415, 0.2214, 0.9586], ["O", 0.363, 0.3666, 0.9153], ["Ti", 0.3008, 0.4901, 0.829], ["O", 0.3674, 0.735, 0.9615], ["Ti", 0.74, 0.0144, 0.674], ["O", 0.1853, 0.3298, 0.6525], ["Ti", 0.8248, 0.377, 0.6788], ["Ti", 0.12, 0.043, 0.7316], ["O", 0.4568, 0.1282, 0.6868], ["Ti", 0.7062, 0.1906, 0.9368], ["Ti", 0.7717, 0.8507, 0.7339], ["O", 0.5103, 0.0884, 0.7444], ["O", 0.5048, 0.5885, 0.8122], ["Ti", 0.7552, 0.0742, 0.7748], ["O", 0.5073, 0.6741, 0.9153], ["N", 0.0854, 0.1934, 0.7262], ["O", 0.2908, 0.4367, 0.7095], ["O", 0.1659, 0.3746, 0.7717], ["O", 0.8231, 0.7946, 0.9119], ["O", 0.9746, 0.6696, 0.9142], ["O", 0.6829, 0.6581, 0.7205], ["Ti", 0.3518, 0.5119, 0.6724], ["O", 0.685, 0.8523, 0.7722], ["O", 0.8605, 0.3595, 0.9177], ["Ti", 0.6673, 0.7571, 0.8069], ["O", 0.6576, 0.4406, 0.8124], ["O", 0.9887, 0.9854, 0.9619], ["O", 0.0413, 0.6921, 0.8126], ["O", 0.1636, 0.0394, 0.6934], ["O", 0.2813, 0.6434, 0.8161], ["O", 0.9313, 0.1565, 0.6835], ["Ti", 0.1814, 0.0302, 0.8758], ["Ti", 0.2004, 0.7129, 0.7943], ["N", 0.0022, 0.5053, 0.9604], ["O", 0.0063, 0.6584, 0.7312], ["O", 0.3147, 0.6409, 0.6497], ["O", 0.3265, 0.9298, 0.7993], ["O", 0.1557, 0.0499, 0.9151], ["N", 0.7309, 0.4321, 0.759], ["O", 0.6634, 0.512, 0.9156], ["O", 0.6589, 0.3341, 0.6513], ["O", 0.683, 0.3507, 0.9592], ["O", 0.802, 0.7154, 0.8083], ["Al", 0.2061, 0.2232, 0.9334], ["O", 0.8441, 0.6805, 0.9601], ["Ti", 0.0641, 0.256, 0.8661], ["Ti", 0.46, 0.0636, 0.8231], ["Ti", 0.4953, 0.0504, 0.8917], ["O", 0.3963, 0.8831, 0.9087], ["O", 0.7509, 0.1132, 0.6433], ["O", 0.1433, 0.8669, 0.6458], ["Ti", 0.0968, 0.1575, 0.6732], ["Ti", 0.6325, 0.4778, 0.7304], ["O", 0.7858, 0.8787, 0.6932], ["Ti", 0.6662, 0.7034, 0.6732], ["N", 0.471, 0.204, 0.7986], ["O", 0.0407, 0.8585, 0.8689], ["O", 0.7833, 0.0351, 0.7344], ["O", 0.7834, 0.6803, 0.6504]]}, "structure_after_r2scan": {"lattice_angstrom": [[9.567, 5.524, 0.0], [-9.567, 5.524, 0.0], [0.0, 0.0, 46.063]], "sites_fractional": [["Ga", 0.9945, 0.4958, 0.6112], ["Ga", 0.1605, 0.8326, 0.6085], ["Ga", 0.9971, 0.9972, 0.6058], ["Ga", 0.166, 0.3309, 0.6101], ["Ga", 0.3291, 0.6622, 0.6096], ["Ga", 0.3295, 0.1647, 0.6079], ["Ga", 0.4974, 0.4968, 0.612], ["Ga", 0.6626, 0.832, 0.6084], ["Ga", 0.4909, 0.9914, 0.6086], ["Ga", 0.6662, 0.3311, 0.6097], ["Ga", 0.8253, 0.6661, 0.6111], ["Ga", 0.8277, 0.1614, 0.6072], ["N", 0.1615, 0.663, 0.5967], ["N", 0.329, 0.9989, 0.5943], ["N", 0.1652, 0.1667, 0.5943], ["N", 0.3313, 0.4963, 0.5958], ["N", 0.4951, 0.8282, 0.5946], ["N", 0.4997, 0.3327, 0.596], ["N", 0.6594, 0.6632, 0.5956], ["N", 0.829, 0.9959, 0.5939], ["N", 0.6591, 0.1624, 0.5953], ["N", 0.8303, 0.5006, 0.5966], ["N", 0.9914, 0.8273, 0.5947], ["N", 0.9983, 0.3307, 0.5962], ["Ga", 0.166, 0.6659, 0.5535], ["Ga", 0.3331, 0.0002, 0.5525], ["Ga", 0.1672, 0.1677, 0.5523], ["Ga", 0.3338, 0.4995, 0.5534], ["Ga", 0.4994, 0.8325, 0.5526], ["Ga", 0.5004, 0.3341, 0.5533], ["Ga", 0.6655, 0.6658, 0.5533], ["Ga", 0.8323, 0.999, 0.5521], ["Ga", 0.6649, 0.1662, 0.5528], ["Ga", 0.8331, 0.5007, 0.5536], ["Ga", 0.9983, 0.8316, 0.5526], ["Ga", 0.0007, 0.3336, 0.5533], ["N", 0.0, 0.5, 0.5388], ["N", 0.1667, 0.8333, 0.5388], ["N", 0.0, 0.0, 0.5388], ["N", 0.1667, 0.3333, 0.5388], ["N", 0.3333, 0.6667, 0.5388], ["N", 0.3333, 0.1667, 0.5388], ["N", 0.5, 0.5, 0.5388], ["N", 0.6667, 0.8333, 0.5388], ["N", 0.5, 0.0, 0.5388], ["N", 0.6667, 0.3333, 0.5388], ["N", 0.8333, 0.6667, 0.5388], ["N", 0.8333, 0.1667, 0.5388], ["Ga", 0.0, 0.5, 0.4963], ["Ga", 0.1667, 0.8333, 0.4963], ["Ga", 0.0, 0.0, 0.4963], ["Ga", 0.1667, 0.3333, 0.4963], ["Ga", 0.3333, 0.6667, 0.4963], ["Ga", 0.3333, 0.1667, 0.4963], ["Ga", 0.5, 0.5, 0.4963], ["Ga", 0.6667, 0.8333, 0.4963], ["Ga", 0.5, 0.0, 0.4963], ["Ga", 0.6667, 0.3333, 0.4963], ["Ga", 0.8333, 0.6667, 0.4963], ["Ga", 0.8333, 0.1667, 0.4963], ["N", 0.1667, 0.6667, 0.4824], ["N", 0.3333, 1.0, 0.4824], ["N", 0.1667, 0.1667, 0.4824], ["N", 0.3333, 0.5, 0.4824], ["N", 0.5, 0.8333, 0.4824], ["N", 0.5, 0.3333, 0.4824], ["N", 0.6667, 0.6667, 0.4824], ["N", 0.8333, 1.0, 0.4824], ["N", 0.6667, 0.1667, 0.4824], ["N", 0.8333, 0.5, 0.4824], ["N", 0.0, 0.8333, 0.4824], ["N", 1.0, 0.3333, 0.4824], ["Ga", 0.1667, 0.6667, 0.44], ["Ga", 0.3333, 1.0, 0.44], ["Ga", 0.1667, 0.1667, 0.44], ["Ga", 0.3333, 0.5, 0.44], ["Ga", 0.5, 0.8333, 0.44], ["Ga", 0.5, 0.3333, 0.44], ["Ga", 0.6667, 0.6667, 0.44], ["Ga", 0.8333, 1.0, 0.44], ["Ga", 0.6667, 0.1667, 0.44], ["Ga", 0.8333, 0.5, 0.44], ["Ga", 0.0, 0.8333, 0.44], ["Ga", 1.0, 0.3333, 0.44], ["N", 0.0, 0.5, 0.4261], ["N", 0.1667, 0.8333, 0.4261], ["N", 0.0, 0.0, 0.4261], ["N", 0.1667, 0.3333, 0.4261], ["N", 0.3333, 0.6667, 0.4261], ["N", 0.3333, 0.1667, 0.4261], ["N", 0.5, 0.5, 0.4261], ["N", 0.6667, 0.8333, 0.4261], ["N", 0.5, 0.0, 0.4261], ["N", 0.6667, 0.3333, 0.4261], ["N", 0.8333, 0.6667, 0.4261], ["N", 0.8333, 0.1667, 0.4261], ["Ga", 0.0, 0.5, 0.3836], ["Ga", 0.1667, 0.8333, 0.3836], ["Ga", 0.0, 0.0, 0.3836], ["Ga", 0.1667, 0.3333, 0.3836], ["Ga", 0.3333, 0.6667, 0.3836], ["Ga", 0.3333, 0.1667, 0.3836], ["Ga", 0.5, 0.5, 0.3836], ["Ga", 0.6667, 0.8333, 0.3836], ["Ga", 0.5, 0.0, 0.3836], ["Ga", 0.6667, 0.3333, 0.3836], ["Ga", 0.8333, 0.6667, 0.3836], ["Ga", 0.8333, 0.1667, 0.3836], ["N", 0.1667, 0.6667, 0.3697], ["N", 0.3333, 1.0, 0.3697], ["N", 0.1667, 0.1667, 0.3697], ["N", 0.3333, 0.5, 0.3697], ["N", 0.5, 0.8333, 0.3697], ["N", 0.5, 0.3333, 0.3697], ["N", 0.6667, 0.6667, 0.3697], ["N", 0.8333, 1.0, 0.3697], ["N", 0.6667, 0.1667, 0.3697], ["N", 0.8333, 0.5, 0.3697], ["N", 0.0, 0.8333, 0.3697], ["N", 1.0, 0.3333, 0.3697], ["H", 0.3333, 1.0, 0.3475], ["H", 0.1667, 0.1667, 0.3475], ["H", 0.3333, 0.5, 0.3475], ["H", 0.5, 0.8333, 0.3475], ["H", 0.6667, 0.6667, 0.3475], ["H", 0.6667, 0.1667, 0.3475], ["H", 0.8333, 0.5, 0.3475], ["H", 0.0, 0.8333, 0.3475], ["H", 1.0, 0.3333, 0.3475], ["Ga", 0.0066, 0.5036, 0.001], ["Ga", 0.1696, 0.8368, 0.0003], ["Ga", 0.0021, 0.0009, 0.0012], ["Ga", 0.1682, 0.3315, 0.9994], ["Ga", 0.3388, 0.6734, 0.0002], ["Ga", 0.3371, 0.1721, 0.9977], ["Ga", 0.5069, 0.5025, 0.9996], ["Ga", 0.6696, 0.834, 0.9991], ["Ga", 0.5088, 0.0034, 0.9997], ["Ga", 0.6726, 0.338, 0.0005], ["Ga", 0.838, 0.6704, 0.0004], ["Ga", 0.8394, 0.1716, 0.0], ["N", 0.1726, 0.672, 0.0141], ["N", 0.3401, 0.0053, 0.012], ["N", 0.1704, 0.1674, 0.0138], ["N", 0.3371, 0.5023, 0.0119], ["N", 0.5064, 0.8369, 0.0145], ["N", 0.5041, 0.3351, 0.0137], ["N", 0.6709, 0.6698, 0.014], ["N", 0.8345, 0.0019, 0.0132], ["N", 0.6723, 0.1716, 0.014], ["N", 0.8382, 0.5038, 0.0142], ["N", 0.003, 0.8353, 0.0151], ["N", 0.0058, 0.3359, 0.0145], ["Ga", 0.1675, 0.6676, 0.0564], ["Ga", 0.3346, 0.0013, 0.0554], ["Ga", 0.1675, 0.1669, 0.0561], ["Ga", 0.3338, 0.5002, 0.0555], ["Ga", 0.5012, 0.8341, 0.0564], ["Ga", 0.5003, 0.3332, 0.056], ["Ga", 0.6673, 0.6674, 0.0562], ["Ga", 0.8329, 1.0, 0.056], ["Ga", 0.6674, 0.1673, 0.0562], ["Ga", 0.8338, 0.5006, 0.0564], ["Ga", 0.0001, 0.8333, 0.0568], ["Ga", 0.0008, 0.3334, 0.0564], ["N", 0.0, 0.5, 0.0703], ["N", 0.1667, 0.8333, 0.0703], ["N", 0.0, 0.0, 0.0703], ["N", 0.1667, 0.3333, 0.0703], ["N", 0.3333, 0.6667, 0.0703], ["N", 0.3333, 0.1667, 0.0703], ["N", 0.5, 0.5, 0.0703], ["N", 0.6667, 0.8333, 0.0703], ["N", 0.5, 0.0, 0.0703], ["N", 0.6667, 0.3333, 0.0703], ["N", 0.8333, 0.6667, 0.0703], ["N", 0.8333, 0.1667, 0.0703], ["Ga", 0.0, 0.5, 0.1128], ["Ga", 0.1667, 0.8333, 0.1128], ["Ga", 0.0, 0.0, 0.1128], ["Ga", 0.1667, 0.3333, 0.1128], ["Ga", 0.3333, 0.6667, 0.1128], ["Ga", 0.3333, 0.1667, 0.1128], ["Ga", 0.5, 0.5, 0.1128], ["Ga", 0.6667, 0.8333, 0.1128], ["Ga", 0.5, 0.0, 0.1128], ["Ga", 0.6667, 0.3333, 0.1128], ["Ga", 0.8333, 0.6667, 0.1128], ["Ga", 0.8333, 0.1667, 0.1128], ["N", 0.1667, 0.6667, 0.1267], ["N", 0.3333, 1.0, 0.1267], ["N", 0.1667, 0.1667, 0.1267], ["N", 0.3333, 0.5, 0.1267], ["N", 0.5, 0.8333, 0.1267], ["N", 0.5, 0.3333, 0.1267], ["N", 0.6667, 0.6667, 0.1267], ["N", 0.8333, 1.0, 0.1267], ["N", 0.6667, 0.1667, 0.1267], ["N", 0.8333, 0.5, 0.1267], ["N", 0.0, 0.8333, 0.1267], ["N", 1.0, 0.3333, 0.1267], ["Ga", 0.1667, 0.6667, 0.1691], ["Ga", 0.3333, 1.0, 0.1691], ["Ga", 0.1667, 0.1667, 0.1691], ["Ga", 0.3333, 0.5, 0.1691], ["Ga", 0.5, 0.8333, 0.1691], ["Ga", 0.5, 0.3333, 0.1691], ["Ga", 0.6667, 0.6667, 0.1691], ["Ga", 0.8333, 1.0, 0.1691], ["Ga", 0.6667, 0.1667, 0.1691], ["Ga", 0.8333, 0.5, 0.1691], ["Ga", 0.0, 0.8333, 0.1691], ["Ga", 1.0, 0.3333, 0.1691], ["N", 0.0, 0.5, 0.183], ["N", 0.1667, 0.8333, 0.183], ["N", 0.0, 0.0, 0.183], ["N", 0.1667, 0.3333, 0.183], ["N", 0.3333, 0.6667, 0.183], ["N", 0.3333, 0.1667, 0.183], ["N", 0.5, 0.5, 0.183], ["N", 0.6667, 0.8333, 0.183], ["N", 0.5, 0.0, 0.183], ["N", 0.6667, 0.3333, 0.183], ["N", 0.8333, 0.6667, 0.183], ["N", 0.8333, 0.1667, 0.183], ["Ga", 0.0, 0.5, 0.2255], ["Ga", 0.1667, 0.8333, 0.2255], ["Ga", 0.0, 0.0, 0.2255], ["Ga", 0.1667, 0.3333, 0.2255], ["Ga", 0.3333, 0.6667, 0.2255], ["Ga", 0.3333, 0.1667, 0.2255], ["Ga", 0.5, 0.5, 0.2255], ["Ga", 0.6667, 0.8333, 0.2255], ["Ga", 0.5, 0.0, 0.2255], ["Ga", 0.6667, 0.3333, 0.2255], ["Ga", 0.8333, 0.6667, 0.2255], ["Ga", 0.8333, 0.1667, 0.2255], ["N", 0.1667, 0.6667, 0.2394], ["N", 0.3333, 1.0, 0.2394], ["N", 0.1667, 0.1667, 0.2394], ["N", 0.3333, 0.5, 0.2394], ["N", 0.5, 0.8333, 0.2394], ["N", 0.5, 0.3333, 0.2394], ["N", 0.6667, 0.6667, 0.2394], ["N", 0.8333, 1.0, 0.2394], ["N", 0.6667, 0.1667, 0.2394], ["N", 0.8333, 0.5, 0.2394], ["N", 0.0, 0.8333, 0.2394], ["N", 1.0, 0.3333, 0.2394], ["H", 0.3333, 1.0, 0.2616], ["H", 0.1667, 0.1667, 0.2616], ["H", 0.3333, 0.5, 0.2616], ["H", 0.5, 0.8333, 0.2616], ["H", 0.6667, 0.6667, 0.2616], ["H", 0.6667, 0.1667, 0.2616], ["H", 0.8333, 0.5, 0.2616], ["H", 0.0, 0.8333, 0.2616], ["H", 1.0, 0.3333, 0.2616], ["O", 0.6521, 0.806, 0.9584], ["Ti", 0.03, 0.3692, 0.7912], ["O", 0.7942, 0.4627, 0.7045], ["Ti", 0.2121, 0.7781, 0.7297], ["O", 0.3464, 0.3305, 0.8176], ["O", 0.9858, 0.3934, 0.7105], ["N", 0.6565, 0.0894, 0.8032], ["O", 0.6516, 0.8377, 0.6491], ["O", 0.8465, 0.1921, 0.9601], ["O", 0.8471, 0.5675, 0.8598], ["Ti", 0.5104, 0.4021, 0.7994], ["O", 0.1434, 0.8449, 0.9611], ["N", 0.8797, 0.2628, 0.7639], ["O", 0.5949, 0.0545, 0.8556], ["O", 0.3662, 0.0482, 0.8631], ["O", 0.9579, 0.4611, 0.6503], ["Ti", 0.7559, 0.0533, 0.8377], ["O", 0.3315, 0.1725, 0.6488], ["O", 0.3072, 0.1825, 0.754], ["O", 0.4899, 0.6762, 0.6895], ["O", 0.3008, 0.7396, 0.7573], ["Ti", 0.8781, 0.578, 0.8217], ["Ti", 0.8736, 0.5076, 0.9398], ["O", 0.5545, 0.0082, 0.9605], ["Ti", 0.7203, 0.3025, 0.7907], ["O", 0.6978, 0.8675, 0.8383], ["Ti", 0.4995, 0.8378, 0.9388], ["Al", 0.3504, 0.5056, 0.9033], ["Ti", 0.5218, 0.351, 0.9336], ["Ti", 0.051, 0.3791, 0.935], ["O", 0.5811, 0.9418, 0.6929], ["N", 0.3019, 0.8252, 0.6943], ["Ti", 0.9033, 0.7075, 0.8858], ["O", 0.3012, 0.4599, 0.8664], ["Al", 0.5726, 0.0831, 0.7081], ["O", 0.8891, 0.0884, 0.8058], ["Ti", 0.4999, 0.2973, 0.6689], ["O", 0.1483, 0.1406, 0.8583], ["O", 0.5176, 0.3609, 0.7062], ["O", 0.1459, 0.3046, 0.9594], ["O", 0.0872, 0.2464, 0.9071], ["O", 0.7522, 0.1877, 0.6987], ["Ti", 0.929, 0.4767, 0.7403], ["Ti", 0.9441, 0.2127, 0.7253], ["O", 0.0677, 0.5292, 0.7728], ["O", 0.8974, 0.1651, 0.8621], ["O", 0.6702, 0.0575, 0.9098], ["O", 0.5384, 0.1967, 0.9156], ["Al", 0.4398, 0.8002, 0.6724], ["N", 0.4963, 0.4819, 0.6546], ["O", 0.5001, 0.4399, 0.7605], ["O", 0.9571, 0.8957, 0.7432], ["O", 0.0088, 0.0263, 0.6452], ["O", 0.5472, 0.5073, 0.9604], ["Ti", 0.3012, 0.9588, 0.6698], ["Ti", 0.6619, 0.667, 0.934], ["O", 0.4318, 0.93, 0.6462], ["Ti", 0.3881, 0.0738, 0.7666], ["O", 0.8845, 0.3963, 0.813], ["O", 0.1103, 0.3584, 0.8288], ["O", 0.2031, 0.5093, 0.918], ["Ti", 0.0182, 0.8598, 0.941], ["Ti", 0.2829, 0.349, 0.7468], ["O", 0.2187, 0.9325, 0.7481], ["O", 0.3439, 0.2143, 0.9586], ["O", 0.3665, 0.3571, 0.9152], ["Ti", 0.3087, 0.4732, 0.8265], ["O", 0.3658, 0.7221, 0.9612], ["Ti", 0.7608, 0.0197, 0.6758], ["O", 0.1908, 0.3288, 0.6511], ["Ti", 0.8431, 0.3702, 0.6795], ["Ti", 0.135, 0.0452, 0.7342], ["O", 0.468, 0.1253, 0.687], ["Ti", 0.7107, 0.187, 0.9369], ["Ti", 0.784, 0.8431, 0.7348], ["O", 0.5265, 0.0878, 0.7445], ["O", 0.5261, 0.5811, 0.8133], ["Ti", 0.774, 0.0629, 0.777], ["O", 0.5093, 0.6597, 0.9142], ["N", 0.096, 0.1959, 0.738], ["O", 0.3003, 0.4196, 0.7098], ["O", 0.2187, 0.4079, 0.7769], ["O", 0.8254, 0.7843, 0.9109], ["O", 0.9845, 0.6687, 0.915], ["O", 0.6981, 0.6526, 0.7202], ["Ti", 0.3579, 0.5055, 0.6731], ["O", 0.702, 0.8394, 0.7732], ["O", 0.8659, 0.3572, 0.9178], ["Ti", 0.6874, 0.751, 0.8089], ["O", 0.6838, 0.4348, 0.8135], ["O", 0.995, 0.9825, 0.9614], ["O", 0.0653, 0.6889, 0.8129], ["O", 0.1736, 0.0515, 0.6956], ["O", 0.302, 0.6382, 0.8159], ["O", 0.9592, 0.1456, 0.6877], ["Ti", 0.1929, 0.0242, 0.8761], ["Ti", 0.224, 0.7125, 0.7946], ["N", 0.0086, 0.5006, 0.9603], ["O", 0.0253, 0.6563, 0.7293], ["O", 0.3314, 0.6421, 0.6497], ["O", 0.3476, 0.9287, 0.7996], ["O", 0.1627, 0.0413, 0.9151], ["N", 0.7535, 0.4264, 0.759], ["O", 0.665, 0.5035, 0.9155], ["O", 0.6636, 0.3297, 0.6513], ["O", 0.6869, 0.3464, 0.9593], ["O", 0.8225, 0.7095, 0.8109], ["Al", 0.2078, 0.2149, 0.9334], ["O", 0.847, 0.6751, 0.9598], ["Ti", 0.0842, 0.257, 0.8668], ["Ti", 0.4793, 0.0603, 0.8237], ["Ti", 0.5059, 0.0429, 0.8916], ["O", 0.4093, 0.8743, 0.9081], ["O", 0.7876, 0.1295, 0.6456], ["O", 0.154, 0.8652, 0.6468], ["Ti", 0.1138, 0.1508, 0.6698], ["Ti", 0.6498, 0.4733, 0.7312], ["O", 0.7912, 0.8735, 0.6935], ["Ti", 0.6725, 0.7016, 0.6739], ["N", 0.4975, 0.2023, 0.7987], ["O", 0.0514, 0.8531, 0.8684], ["O", 0.7976, 0.0276, 0.7357], ["O", 0.7871, 0.6806, 0.65]]}, "definitions": "The barrier for holes is the channel's valence edge less the insulator's, and that for electrons is the insulator's conduction edge less the channel's. By our own rule, the glass's valence edge passes over one filled level for every 20 anions, which in oxides usually puts it 0.2 to 0.7 eV under the highest, and with nitrogen can put it further. Its conduction edge passes over up to as many empty levels that are spread over fewer than ten atoms.", "run_times": ["r²SCAN and HSE06 on the channel's crystal (4 atoms): 11 s on 16 vCPUs (Intel Xeon).", "melt, quench and vibrations of the glass with PET-MAD, 6 runs (108 atoms): 2,006 to 2,192 s each on 4 vCPUs (AMD EPYC).", "r²SCAN relaxation of the glass in the DFT code, 6 runs (108 atoms): 226 to 893 s each on 16 vCPUs (AMD EPYC, Intel Xeon).", "levels of the glass in the DFT code, once with HSE06 and twice with dielectric-dependent PBE0, 6 runs (108 atoms): 317 to 508 s each on 16 vCPUs (AMD EPYC).", "melt and quench of the insulator on the channel with PET-MAD, 10 runs (291 atoms): 757 to 1,896 s each on 16 vCPUs (AMD EPYC, Intel Xeon).", "r²SCAN relaxation of the stack in the DFT code, 10 runs (381 atoms): 476 to 1,617 s each on 16 vCPUs (Intel Xeon)."]}